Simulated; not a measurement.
{"material": "KNbO₃/Ba₀.₅Ca₀.₅TiO₃ on SrTiO₃(001)", "family": "junctions of perovskite oxides", "design": {"substrate": "SrTiO3", "face": "001", "first": "KNbO3", "second": "Ba0.5Ca0.5TiO3"}, "junction": "KNbO₃/Ba₀.₅Ca₀.₅TiO₃ on SrTiO₃(001)", "structure": "perovskite", "substrate": "SrTiO₃", "face": "(001)", "method": {"program": "dft", "version": "0.2.0 for most permittivities and relaxations of superlattices", "settings": "PAW at 520 eV. Each layer is relaxed in r²SCAN as a strained bulk crystal. Its band edges are those of a dielectric-dependent hybrid, which is PBE0 with its share of exact exchange set once to the inverse of the layer's electronic permittivity in r²SCAN. r²SCAN adds the shifts from a finer k-mesh and from spin–orbit coupling. The potentials at the atoms of an r²SCAN superlattice line up the two layers, whose middles are held while the interfaces relax, and the barriers are the mean of its two interfaces'."}, "check_against_measurements": {"summary": "The barrier for holes was compared with five measured junctions (Schafranek et al., 2011; Treske et al., 2015; Baniecki et al., 2017; Kim et al., 2019; Hoffmann et al., 2026), which are too few for a verdict. Two of the five are photoemission values that their authors think 0.3 and 0.4 eV too small, and two more junctions were left out since laboratories disagree. Its mean error was 0.58 eV in a value, more than the measured values' mean size of 0.34 eV, and 0.43 eV in a change between two junctions, which beats predicting no change (0.73 eV) only through one of the five. Two barriers calculated as 1.1 eV were measured as 0.16 and 0.30 eV, and one calculated as −0.54 eV as 0.15 eV. HSE06, which hadn't been chosen beforehand, did better on the same five, with 0.37 eV in a value and 0.16 eV in a change. The barrier for electrons did worse than predicting no change, with a mean error of 1.2 eV on six junctions, whose values were derived from valence offsets and gaps, or from tunnelling fits that their authors call underestimates (Kim et al., 2017 and 2019; Cho et al., 2021). Alloys and the gaps are unchecked.", "properties": {"barrier for holes": {"bar": "missed, with too few cases, an error in a change of 0.43 eV, against a bar of 0.35 and 0.73 for predicting no change, and an error in a value of 0.58 eV, against a bar of 0.17", "least_change_taken_as_resolved": "0.75 eV"}}, "failed": {"barrier for electrons": "an error in a change of 0.83 eV, against a bar of 0.13 and 0.27 for predicting no change"}}, "warnings": "An alloy is one small ordered cell, the interfaces are undoped, and the atoms don't vibrate. Whether a layer could be grown, or would relax its strain, separate or take another structure, is untested. Each bulk layer keeps a centre of inversion, so a ferroelectric is calculated unpolarised. The superlattice's free planes can polarise. In five junctions with a titanate, barring their moves in the plane changed the r²SCAN line-up by up to 0.05 eV. Relaxed in the DFT code's r²SCAN, eleven alloys' lattice constants lay from 0.1% below to 0.8% above the interpolated ones, so an alloy's strains can be out by that much. Two B cations in equal amounts are in rock-salt order, whose gap may be far from a random alloy's. The layers share an AO plane at one interface and a BO₂ plane at the other, and the barriers are the mean of the two. Those planes leave no charge even where the cations' valences differ, so any electron gas is left out.", "definitions": "The barrier for electrons is the second layer's conduction edge less the first's, and that for holes is the first's valence edge less the second's. Of the four methods, the last is the result, and the only one that the check against measurements speaks of. The substrate only sets the lattice in the plane. Strain is positive under tension, against a lattice that in an alloy is interpolated linearly between calculated ones.", "barriers_from_the_first_layer_into_the_second_eV": {"r²SCAN": {"electrons": 0.475, "holes": -0.175}, "HSE06": {"electrons": 0.668, "holes": -0.191}, "dielectric-dependent hybrid": {"electrons": 0.587, "holes": -0.219}, "that hybrid with spin–orbit coupling": {"electrons": 0.62, "holes": -0.214}}, "calculated_alignment": "staggered (type II)", "layers": [{"material": "KNbO₃", "is_an_ordered_model_of_an_alloy": false, "strains_along_the_cell_vectors_in_the_plane_percent": [-2.26, -2.26], "principal_strains_in_the_plane_percent": [-2.26, -2.26], "strain_along_the_growth_percent": 0.91, "mean_bonds_A": {"Nb–O": 1.974}, "mean_B_O_B_angles_degrees": {"in the plane": 179.7, "across the plane": 179.9}, "electronic_permittivity_r2scan": 5.63, "share_of_exact_exchange": 0.178, "orbitals_of_the_edges_r2scan": {"valence": {"O 2p": 0.999}, "conduction": {"Nb 4d": 1.0}}, "gap_eV": {"r²SCAN": 2.002, "HSE06": 2.894, "dielectric-dependent hybrid": 3.028, "that hybrid with spin–orbit coupling": 2.983}, "structure_before_relaxing_A": {"symbols": ["O", "O", "O", "O", "O", "O", "O", "O", "O", "O", "O", "O", "Nb", "Nb", "Nb", "Nb", "K", "K", "K", "K"], "cell": [[5.524, 0.0, 0.0], [0.0, 5.524, 0.0], [0.0, 0.0, 8.102603]], "positions": [[1.2429, 1.5191, -0.202594], [4.0049, 1.2429, 0.202594], [1.5191, 4.2811, -0.202594], [4.2811, 4.0049, 0.202594], [0.276161, 0.0, 2.025651], [2.485839, 2.762, 2.025651], [1.2429, 1.5191, 4.253895], [4.0049, 1.2429, 3.848708], [1.5191, 4.2811, 4.253895], [4.2811, 4.0049, 3.848708], [-0.276161, 0.0, 6.076952], [3.038161, 2.762, 6.076952], [0.0, 0.0, 0.0], [2.762, 2.762, 0.0], [0.0, 0.0, 4.051302], [2.762, 2.762, 4.051302], [2.762, 0.0, 2.025651], [0.0, 2.762, 2.025651], [2.762, 0.0, 6.076952], [0.0, 2.762, 6.076952]]}, "structure_after_relaxing_A": {"symbols": ["O", "O", "O", "O", "O", "O", "O", "O", "O", "O", "O", "O", "Nb", "Nb", "Nb", "Nb", "K", "K", "K", "K"], "cell": [[5.524, 0.0, 0.0], [0.0, 5.524, 0.0], [0.0, 0.0, 8.064634]], "positions": [[1.378053, 1.383935, 8.0637], [4.140053, 1.378065, 0.000934], [1.383947, 4.145935, 8.0637], [4.145947, 4.140065, 0.000934], [0.001094, 0.00026, 2.016159], [2.760906, 2.76226, 2.016159], [1.378053, 1.383935, 4.033251], [4.140053, 1.378065, 4.031383], [1.383947, 4.145935, 4.033251], [4.145947, 4.140065, 4.031383], [5.522906, -0.00026, 6.048476], [2.763094, 2.76174, 6.048476], [0.0, -0.0, 0.0], [2.762, 2.762, 0.0], [0.0, -0.0, 4.032317], [2.762, 2.762, 4.032317], [2.762119, 2.6e-05, 2.016159], [-0.000119, 2.762026, 2.016159], [2.761881, -2.6e-05, 6.048476], [0.000119, 2.761974, 6.048476]]}}, {"material": "Ba₀.₅Ca₀.₅TiO₃", "is_an_ordered_model_of_an_alloy": true, "strains_along_the_cell_vectors_in_the_plane_percent": [-0.02, -0.02], "principal_strains_in_the_plane_percent": [-0.02, -0.02], "strain_along_the_growth_percent": 0.48, "mean_bonds_A": {"Ti–O": 1.962}, "mean_B_O_B_angles_degrees": {"in the plane": 173.9, "across the plane": 169.6}, "electronic_permittivity_r2scan": 5.84, "share_of_exact_exchange": 0.171, "orbitals_of_the_edges_r2scan": {"valence": {"O 2p": 0.991, "Ti 3d": 0.006}, "conduction": {"O 2p": 0.01, "Ti 3d": 0.99}}, "gap_eV": {"r²SCAN": 2.302, "HSE06": 3.372, "dielectric-dependent hybrid": 3.397, "that hybrid with spin–orbit coupling": 3.39}, "structure_before_relaxing_A": {"symbols": ["O", "O", "O", "O", "O", "O", "O", "O", "O", "O", "O", "O", "Ti", "Ti", "Ti", "Ti", "Ba", "Ca", "Ba", "Ca"], "cell": [[5.524, 0.0, 0.0], [0.0, 5.524, 0.0], [0.0, 0.0, 7.813849]], "positions": [[1.2429, 1.5191, -0.195359], [4.0049, 1.2429, 0.195359], [1.5191, 4.2811, -0.195359], [4.2811, 4.0049, 0.195359], [0.276181, 0.0, 1.953462], [2.485819, 2.762, 1.953462], [1.2429, 1.5191, 4.102284], [4.0049, 1.2429, 3.711565], [1.5191, 4.2811, 4.102284], [4.2811, 4.0049, 3.711565], [-0.276181, 0.0, 5.860386], [3.038181, 2.762, 5.860386], [0.0, 0.0, 0.0], [2.762, 2.762, 0.0], [0.0, 0.0, 3.906924], [2.762, 2.762, 3.906924], [2.762, 0.0, 1.953462], [0.0, 2.762, 1.953462], [2.762, 0.0, 5.860386], [0.0, 2.762, 5.860386]]}, "structure_after_relaxing_A": {"symbols": ["O", "O", "O", "O", "O", "O", "O", "O", "O", "O", "O", "O", "Ti", "Ti", "Ti", "Ti", "Ba", "Ca", "Ba", "Ca"], "cell": [[5.524, 0.0, 0.0], [0.0, 5.524, 0.0], [0.0, 0.0, 7.850358]], "positions": [[1.301508, 1.460501, 7.692224], [4.133908, 1.371909, 0.000315], [1.390092, 4.152091, 7.850043], [4.222492, 4.063499, 0.158134], [0.080587, 0.159489, 1.96259], [2.601993, 2.68169, 1.96259], [1.301508, 1.460501, 4.083313], [4.133908, 1.371909, 3.924864], [1.390092, 4.152091, 3.925494], [4.222492, 4.063499, 3.767045], [5.443413, -0.159489, 5.887769], [2.922007, 2.84231, 5.887769], [0.0, 0.0, 0.0], [2.762, 2.762, 0.0], [0.0, 0.0, 3.925179], [2.762, 2.762, 3.925179], [2.775679, -0.013759, 1.96259], [0.046606, 2.715303, 1.96259], [2.748321, 0.013759, 5.887769], [-0.046606, 2.808697, 5.887769]]}}], "superlattice": {"thicknesses_A": {"Ba₀.₅Ca₀.₅TiO₃": 21.6, "KNbO₃": 26.2}, "atoms_held": [1, 3, 6, 8, 11, 14, 17, 20, 23, 26, 29, 31, 34, 36, 39, 42, 45, 48, 51, 53, 56, 59, 63, 66, 70, 73, 76, 79, 82, 85, 89, 92, 95, 98, 102, 105, 108, 111, 115, 118], "structure_before_relaxing_A": {"symbols": ["O", "O", "O", "O", "O", "O", "O", "O", "O", "O", "O", "O", "O", "O", "O", "O", "O", "O", "O", "O", "O", "O", "O", "O", "O", "O", "O", "O", "O", "O", "O", "O", "O", "Ti", "Ti", "Ti", "Ti", "Ti", "Ti", "Ti", "Ti", "Ti", "Ti", "Ti", "Ba", "Ba", "Ba", "Ca", "Ca", "Ca", "Ba", "Ba", "Ca", "Ca", "Ca", "O", "O", "O", "O", "O", "O", "O", "O", "O", "O", "O", "O", "O", "O", "O", "O", "O", "O", "O", "O", "O", "O", "O", "O", "O", "O", "O", "O", "O", "O", "O", "O", "O", "O", "O", "O", "O", "O", "O", "Nb", "Nb", "Nb", "Nb", "Nb", "Nb", "Nb", "Nb", "Nb", "Nb", "Nb", "Nb", "Nb", "K", "K", "K", "K", "K", "K", "K", "K", "K", "K", "K", "K", "K"], "cell": [[5.524, 0.0, 0.0], [0.0, 5.524, 0.0], [0.0, 0.0, 47.798545]], "positions": [[1.301508, 1.460501, 47.640411], [1.301508, 1.460501, 7.692224], [1.301508, 1.460501, 15.542582], [4.133908, 1.371909, 7.850673], [4.133908, 1.371909, 15.701031], [1.390092, 4.152091, 47.79823], [1.390092, 4.152091, 7.850043], [1.390092, 4.152091, 15.700401], [4.222492, 4.063499, 8.008492], [4.222492, 4.063499, 15.85885], [0.080587, 0.159489, 1.96259], [0.080587, 0.159489, 9.812948], [0.080587, 0.159489, 17.663306], [2.601993, 2.68169, 1.96259], [2.601993, 2.68169, 9.812948], [2.601993, 2.68169, 17.663306], [1.301508, 1.460501, 4.083313], [1.301508, 1.460501, 11.933671], [1.301508, 1.460501, 19.784029], [4.133908, 1.371909, 3.924864], [4.133908, 1.371909, 11.775222], [4.133908, 1.371909, 19.62558], [1.390092, 4.152091, 3.925494], [1.390092, 4.152091, 11.775852], [1.390092, 4.152091, 19.62621], [4.222492, 4.063499, 3.767045], [4.222492, 4.063499, 11.617403], [4.222492, 4.063499, 19.467761], [5.443413, 5.364511, 5.887769], [5.443413, 5.364511, 13.738127], [2.922007, 2.84231, 5.887769], [2.922007, 2.84231, 13.738127], [2.922007, 2.84231, 21.588485], [0.0, 0.0, -0.0], [0.0, 0.0, 7.850358], [0.0, 0.0, 15.700716], [2.762, 2.762, 7.850358], [2.762, 2.762, 15.700716], [0.0, 0.0, 3.925179], [0.0, 0.0, 11.775537], [0.0, 0.0, 19.625895], [2.762, 2.762, 3.925179], [2.762, 2.762, 11.775537], [2.762, 2.762, 19.625895], [2.775679, 5.510241, 1.96259], [2.775679, 5.510241, 9.812948], [2.775679, 5.510241, 17.663306], [0.046606, 2.715303, 1.96259], [0.046606, 2.715303, 9.812948], [0.046606, 2.715303, 17.663306], [2.748321, 0.013759, 5.887769], [2.748321, 0.013759, 13.738127], [5.477394, 2.808697, 5.887769], [5.477394, 2.808697, 13.738127], [5.477394, 2.808697, 21.588485], [1.378053, 1.383935, 23.603709], [1.378053, 1.383935, 31.668343], [1.378053, 1.383935, 39.732977], [4.140053, 1.378065, 23.605577], [4.140053, 1.378065, 31.670211], [4.140053, 1.378065, 39.734845], [4.140053, 1.378065, 0.000934], [1.383947, 4.145935, 23.603709], [1.383947, 4.145935, 31.668343], [1.383947, 4.145935, 39.732977], [4.145947, 4.140065, 23.605577], [4.145947, 4.140065, 31.670211], [4.145947, 4.140065, 39.734845], [4.145947, 4.140065, 0.000934], [0.001094, 0.00026, 25.620802], [0.001094, 0.00026, 33.685436], [0.001094, 0.00026, 41.75007], [2.760906, 2.76226, 25.620802], [2.760906, 2.76226, 33.685436], [2.760906, 2.76226, 41.75007], [1.378053, 1.383935, 27.637894], [1.378053, 1.383935, 35.702528], [1.378053, 1.383935, 43.767162], [4.140053, 1.378065, 27.636026], [4.140053, 1.378065, 35.70066], [4.140053, 1.378065, 43.765294], [1.383947, 4.145935, 27.637894], [1.383947, 4.145935, 35.702528], [1.383947, 4.145935, 43.767162], [4.145947, 4.140065, 27.636026], [4.145947, 4.140065, 35.70066], [4.145947, 4.140065, 43.765294], [5.522906, 5.52374, 21.588485], [5.522906, 5.52374, 29.653119], [5.522906, 5.52374, 37.717753], [5.522906, 5.52374, 45.782387], [2.763094, 2.76174, 29.653119], [2.763094, 2.76174, 37.717753], [2.763094, 2.76174, 45.782387], [0.0, 0.0, 23.604643], [0.0, 0.0, 31.669277], [0.0, 0.0, 39.733911], [2.762, 2.762, 23.604643], [2.762, 2.762, 31.669277], [2.762, 2.762, 39.733911], [2.762, 2.762, -0.0], [0.0, 0.0, 27.63696], [0.0, 0.0, 35.701594], [0.0, 0.0, 43.766228], [2.762, 2.762, 27.63696], [2.762, 2.762, 35.701594], [2.762, 2.762, 43.766228], [2.762119, 2.6e-05, 25.620802], [2.762119, 2.6e-05, 33.685436], [2.762119, 2.6e-05, 41.75007], [5.523881, 2.762026, 25.620802], [5.523881, 2.762026, 33.685436], [5.523881, 2.762026, 41.75007], [2.761881, 5.523974, 21.588485], [2.761881, 5.523974, 29.653119], [2.761881, 5.523974, 37.717753], [2.761881, 5.523974, 45.782387], [0.000119, 2.761974, 29.653119], [0.000119, 2.761974, 37.717753], [0.000119, 2.761974, 45.782387]]}, "structure_after_relaxing_A": {"symbols": ["O", "O", "O", "O", "O", "O", "O", "O", "O", "O", "O", "O", "O", "O", "O", "O", "O", "O", "O", "O", "O", "O", "O", "O", "O", "O", "O", "O", "O", "O", "O", "O", "O", "Ti", "Ti", "Ti", "Ti", "Ti", "Ti", "Ti", "Ti", "Ti", "Ti", "Ti", "Ba", "Ba", "Ba", "Ca", "Ca", "Ca", "Ba", "Ba", "Ca", "Ca", "Ca", "O", "O", "O", "O", "O", "O", "O", "O", "O", "O", "O", "O", "O", "O", "O", "O", "O", "O", "O", "O", "O", "O", "O", "O", "O", "O", "O", "O", "O", "O", "O", "O", "O", "O", "O", "O", "O", "O", "O", "Nb", "Nb", "Nb", "Nb", "Nb", "Nb", "Nb", "Nb", "Nb", "Nb", "Nb", "Nb", "Nb", "K", "K", "K", "K", "K", "K", "K", "K", "K", "K", "K", "K", "K"], "cell": [[5.524, 0.0, 0.0], [0.0, 5.524, 0.0], [0.0, 0.0, 47.798545]], "positions": [[1.327097, 1.391106, 47.817943], [1.301508, 1.460501, 7.692224], [1.354489, 1.449184, 15.573206], [4.133908, 1.371909, 7.850673], [4.188795, 1.394632, 15.691801], [1.328845, 4.134895, 47.887516], [1.390092, 4.152091, 7.850043], [1.415456, 4.149716, 15.714067], [4.222492, 4.063499, 8.008492], [4.241583, 4.088578, 15.843244], [0.03678, 0.109223, 1.987243], [0.080587, 0.159489, 9.812948], [0.053811, 0.153063, 17.673702], [2.613056, 2.705431, 2.009841], [2.601993, 2.68169, 9.812948], [2.767897, 2.69834, 17.674537], [1.277739, 1.442999, 4.072089], [1.301508, 1.460501, 11.933671], [1.354999, 1.445588, 19.740016], [4.120997, 1.37351, 3.953283], [4.133908, 1.371909, 11.775222], [4.217276, 1.429703, 19.653519], [1.344224, 4.129495, 3.940847], [1.390092, 4.152091, 11.775852], [1.377017, 4.118813, 19.633341], [4.188762, 4.069667, 3.829243], [4.222492, 4.063499, 11.617403], [4.240965, 4.098097, 19.526344], [5.451251, 5.365488, 5.9032], [5.443413, 5.364511, 13.738127], [2.858642, 2.835618, 5.904197], [2.922007, 2.84231, 13.738127], [2.916007, 2.821135, 21.617732], [0.062959, 0.00071, 0.034584], [0.0, 0.0, 7.850358], [-0.06577, -0.009071, 15.709714], [2.762, 2.762, 7.850358], [2.683426, 2.762753, 15.702465], [0.055586, 0.003118, 3.951941], [0.0, 0.0, 11.775537], [-0.077925, 0.015337, 19.626906], [2.847141, 2.765904, 3.937978], [2.762, 2.762, 11.775537], [2.642054, 2.766131, 19.642063], [2.791302, 5.513903, 1.995352], [2.775679, 5.510241, 9.812948], [2.727306, 5.515078, 17.698158], [0.153369, 2.727145, 2.059193], [0.046606, 2.715303, 9.812948], [-0.204213, 2.693315, 17.664054], [2.765574, 0.012568, 5.899301], [2.748321, 0.013759, 13.738127], [5.571333, 2.824447, 5.924503], [5.477394, 2.808697, 13.738127], [5.361138, 2.83248, 21.359184], [1.214945, 1.578322, 23.42164], [1.378053, 1.383935, 31.668343], [1.389856, 1.379947, 39.735329], [4.018063, 1.213588, 23.603608], [4.140053, 1.378065, 31.670211], [4.128903, 1.378381, 39.737454], [4.1268, 1.366319, 0.055634], [1.597786, 4.325042, 23.612594], [1.383947, 4.145935, 31.668343], [1.380368, 4.12577, 39.738257], [4.398254, 3.912229, 23.562962], [4.145947, 4.140065, 31.670211], [4.137318, 4.128498, 39.740467], [4.15816, 4.11959, 0.139147], [0.0287, 0.008106, 25.611104], [0.001094, 0.00026, 33.685436], [5.2e-05, 0.007107, 41.726418], [2.759704, 2.74293, 25.600728], [2.760906, 2.76226, 33.685436], [2.757268, 2.758627, 41.76655], [1.379111, 1.39717, 27.638134], [1.378053, 1.383935, 35.702528], [1.366823, 1.409573, 43.792441], [4.166988, 1.411366, 27.634814], [4.140053, 1.378065, 35.70066], [4.152131, 1.41054, 43.78434], [1.386419, 4.151804, 27.636538], [1.383947, 4.145935, 35.702528], [1.389976, 4.168905, 43.774919], [4.120306, 4.177477, 27.616563], [4.145947, 4.140065, 35.70066], [4.123301, 4.173236, 43.766668], [5.496263, 5.410243, 21.617359], [5.524095, 5.521797, 29.649598], [5.522906, 5.52374, 37.717753], [5.507475, 5.50693, 45.794356], [2.768625, 2.764263, 29.64811], [2.763094, 2.76174, 37.717753], [2.766779, 2.793644, 45.80901], [-0.061479, -0.012655, 23.570386], [0.0, 0.0, 31.669277], [0.002669, 0.011439, 39.800702], [2.703131, 2.785131, 23.578847], [2.762, 2.762, 31.669277], [2.764427, 2.771841, 39.664276], [2.813019, 2.753927, -0.094628], [0.01402, -0.050105, 27.624012], [0.0, 0.0, 35.701594], [0.002596, -0.041884, 43.892315], [2.774845, 2.711792, 27.633715], [2.762, 2.762, 35.701594], [2.766244, 2.723041, 43.665504], [2.766099, -0.006725, 25.64777], [2.762119, 2.6e-05, 33.685436], [2.76186, -0.007679, 41.750675], [5.523149, 2.739273, 25.628858], [5.523881, 2.762026, 33.685436], [5.524402, 2.759986, 41.751934], [2.725927, 5.550185, 21.529178], [2.76663, 5.513822, 29.653414], [2.761881, 5.523974, 37.717753], [2.766844, 5.52068, 45.808524], [0.004949, 2.751735, 29.653157], [0.000119, 2.761974, 37.717753], [0.013849, 2.750723, 45.818976]]}}, "run_times": ["r²SCAN relaxation of a strained layer in the DFT code, 4 runs (20 atoms): 18 to 90 s each on 16 vCPUs (AMD EPYC, Intel Xeon).", "r²SCAN bands and permittivity of a strained layer in the DFT code, 2 runs (20 atoms): 104 to 137 s each on 16 vCPUs (AMD EPYC, Intel Xeon).", "r²SCAN, HSE06, dielectric-dependent hybrid and spin–orbit levels of a strained layer in the DFT code, 2 runs (20 atoms): 104 to 123 s each on 16 vCPUs (AMD EPYC).", "r²SCAN relaxation of the superlattice (120 atoms): 585 s on 16 vCPUs (Intel Xeon)."]}